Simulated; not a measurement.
{"material": "HfCo2Si2", "structure_type": "ThCr2Si2 type", "space_group": "I4/mmm (139)", "method": "Plane-wave PAW DFT, on a perfect, fully ordered crystal. r²SCAN, PBEsol and RPBE each relaxed it at 0 K within its space group, and searched its primitive cell for a lower electronic or magnetic state. Each keeps its own lattice. The main method is r²SCAN, whose lattice and moments any further method takes, with no such search. Spin–orbit coupling is left out unless it's named. Each film or square line is a flawless single crystal at 295 K, with the bulk's bands, and with walls that are assumed to scatter every electron diffusely. Grain boundaries, liners, surface states and confinement are left out, so the narrowest widths only show that model's limit. It's solved in the relaxation-time approximation, in which each state takes the transport time of the nearest patch of the Fermi surface in the bulk's full Boltzmann solution for scattering by phonons. A mean is over 192 evenly spread orientations, as for long grains in series.", "lab_check": "This model passed its lab check on elemental metals' films. With diffuse faces the main method differed from 16 measured rises in resistivity of thin single-crystal films, of 6 elemental metals and nearly all from one laboratory, by 39% on average (12 too low), where our limit for passing is 50%, and gave about half of the one magnet's. It differed from 12 less certain values by a factor of 1.5 on average. An earlier study of this model missed a stricter limit on more films. Lines are unchecked. No compound has a firm check.", "conventional_cell_by_method": {"r²SCAN": {"a_A": 3.6992, "c_A": 9.5481}, "PBEsol": {"a_A": 3.6905, "c_A": 9.5274}, "RPBE": {"a_A": 3.7563, "c_A": 9.6753}}, "primitive_cell_in_r²SCAN": {"vectors_A": [[-1.8496, 1.8496, 4.7741], [1.8496, -1.8496, 4.7741], [1.8496, 1.8496, -4.7741]], "fractional_sites": [["Hf", 0.0, 0.0, 0.0], ["Co", 0.25, 0.75, 0.5], ["Co", 0.75, 0.25, 0.5], ["Si", 0.3782, 0.3782, 0.0], ["Si", 0.6218, 0.6218, 0.0]]}, "largest_difference_from_a_fuller_solution_on_the_Cartesian_axes_at_5_to_20_nm_percent": {"r²SCAN": 2.2, "PBEsol": 2.5, "RPBE": 2.3, "r²SCAN with spin–orbit coupling": 2.2}, "widths_nm": [2, 3, 4, 5, 7, 10, 15, 20, 30, 50], "mean_resistivity_uohm_cm": {"r²SCAN": {"bulk": 14.2, "film": [46.7, 37.0, 31.9, 28.6, 24.7, 21.6, 19.1, 17.9, 16.6, 15.6], "line": [85.7, 62.4, 50.6, 43.4, 35.1, 28.8, 23.8, 21.3, 18.8, 16.9]}, "PBEsol": {"bulk": 14.6, "film": [45.9, 36.6, 31.6, 28.4, 24.7, 21.7, 19.3, 18.1, 16.9, 15.9], "line": [82.9, 60.7, 49.4, 42.5, 34.6, 28.6, 23.8, 21.4, 19.0, 17.2]}, "RPBE": {"bulk": 16.6, "film": [49.8, 39.9, 34.6, 31.2, 27.2, 24.1, 21.5, 20.2, 19.0, 18.0], "line": [88.3, 65.0, 53.1, 45.9, 37.6, 31.2, 26.2, 23.7, 21.2, 19.3]}, "r²SCAN with spin–orbit coupling": {"bulk": 14.7, "film": [47.7, 37.9, 32.6, 29.3, 25.4, 22.2, 19.7, 18.4, 17.1, 16.1], "line": [87.3, 63.6, 51.6, 44.3, 35.9, 29.5, 24.4, 21.9, 19.4, 17.4]}}, "least_and_most_of_the_orientations_tried_in_r²SCAN_uohm_cm": {"film": {"5 nm": [13.9, 38.9], "10 nm": [10.8, 28.7], "20 nm": [9.13, 23.3]}, "line": {"5 nm": [20.9, 55.8], "10 nm": [14.2, 37.0], "20 nm": [10.7, 27.2]}}, "by_top_face_in_r²SCAN_uohm_cm": {"(001), with the current along [100]": {"film": {"5 nm": 37.4, "10 nm": 28.6, "20 nm": 23.3}, "line": {"5 nm": 54.6, "10 nm": 36.7, "20 nm": 27.1}}, "(001), with the current at right angles to [100]": {"film": {"5 nm": 37.4, "10 nm": 28.6, "20 nm": 23.3}, "line": {"5 nm": 54.6, "10 nm": 36.7, "20 nm": 27.1}}, "(100), with the current along [010]": {"film": {"5 nm": 33.0, "10 nm": 25.5, "20 nm": 21.4}, "line": {"5 nm": 54.6, "10 nm": 36.7, "20 nm": 27.1}}, "(100), with the current at right angles to [010]": {"film": {"5 nm": 14.1, "10 nm": 10.9, "20 nm": 9.13}, "line": {"5 nm": 21.1, "10 nm": 14.2, "20 nm": 10.7}}, "(110), with the current along [1-10]": {"film": {"5 nm": 29.4, "10 nm": 24.0, "20 nm": 20.8}, "line": {"5 nm": 52.6, "10 nm": 35.5, "20 nm": 26.5}}, "(110), with the current at right angles to [1-10]": {"film": {"5 nm": 13.9, "10 nm": 10.8, "20 nm": 9.13}, "line": {"5 nm": 20.9, "10 nm": 14.2, "20 nm": 10.7}}, "(101), with the current along [010]": {"film": {"5 nm": 34.5, "10 nm": 26.3, "20 nm": 21.8}, "line": {"5 nm": 54.7, "10 nm": 36.8, "20 nm": 27.2}}, "(101), with the current at right angles to [010]": {"film": {"5 nm": 16.5, "10 nm": 12.7, "20 nm": 10.7}, "line": {"5 nm": 24.7, "10 nm": 16.5, "20 nm": 12.5}}, "(111), with the current along [1-10]": {"film": {"5 nm": 30.9, "10 nm": 24.6, "20 nm": 21.1}, "line": {"5 nm": 53.1, "10 nm": 35.8, "20 nm": 26.6}}, "(111), with the current at right angles to [1-10]": {"film": {"5 nm": 15.4, "10 nm": 11.8, "20 nm": 9.96}, "line": {"5 nm": 23.0, "10 nm": 15.5, "20 nm": 11.7}}}, "mean_resistivity_of_a_10_nm_line": {"range_across_methods_as_percent_of_their_mean": 9.1, "over_copper's_in_the_same_functional": {"r²SCAN": 3.55, "PBEsol": 3.56, "RPBE": 3.6, "r²SCAN with spin–orbit coupling": 3.63}}, "mean_resistivity_of_a_5_nm_line": {"range_across_methods_as_percent_of_their_mean": 7.7, "over_copper's_in_the_same_functional": {"r²SCAN": 2.99, "PBEsol": 2.96, "RPBE": 2.98, "r²SCAN with spin–orbit coupling": 3.06}}, "run_times": ["r²SCAN relaxation of the crystal, with a search for lower electronic states, in the DFT code (5 atoms): 311 s on 32 vCPUs (AMD EPYC).", "PBEsol relaxation of the crystal, with a search for lower electronic states, in the DFT code (5 atoms): 225 s on 32 vCPUs (AMD EPYC).", "RPBE relaxation of the crystal, with a search for lower electronic states, in the DFT code (5 atoms): 161 s on 32 vCPUs (AMD EPYC).", "r²SCAN phonons and phonon-limited resistivity, in the DFT code (5 atoms): 173 s on one H100.", "PBEsol phonons and phonon-limited resistivity, in the DFT code (5 atoms): 95 s on one H100.", "RPBE phonons and phonon-limited resistivity, in the DFT code (5 atoms): 583 s on 32 vCPUs (AMD EPYC).", "r²SCAN with spin–orbit coupling phonons and phonon-limited resistivity, in the DFT code (5 atoms): 716 s on one H100."]}